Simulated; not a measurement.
{"formula": "ZrFeAs", "space_group": "Pnma", "property": "magnetic ground state among collinear orders", "method": {"name": "r²SCAN", "program": "dft", "known_error": "On metals of V to Ni other than oxides and halides in our tests, it told rightly whether a magnet has a net moment or is an antiferromagnet in 82 of 96, made strong magnets' net moments 14% too large on average, and gave moments to 13 of 22 that have no magnetic order. Its competing phases and elements may have used any of our builds. Put on one zero, their energies agreed within 0.13 meV per atom in nine of ten, but about one magnetic run in fifty ended in another state."}, "notes": ["The moments are spins alone, and a site's is that within a sphere whose radius is about 0.4 of its atom's shortest bond.", "r²SCAN puts the magnetic metals Cr, Fe and Co too low in energy beside many of their compounds, so one that has been made can seem unstable, most of all where that element is among its competing phases.", "Plain r²SCAN's moments in the antiferromagnetic metals that we tested were about right where the measured ones are large, but 1 to 2 μB too high where those are about 2 μB or less. Plain r²SCAN also gives moments, small or large, to many metals that have no magnetic order."], "caution": "Some of these results are doubtful; see the notes after them.", "values": {"magnetic_order": "antiferromagnetic", "kind_of_order_is_decided_in_this_method": true, "net_moment_μB_per_formula_unit": 0.0, "site_moments_μB": {"Zr": [0.04, -0.04], "Fe": [2.61, -2.61]}, "list_of_orders": [{"order": "the ground state's order (spins opposed in none of the Fe–Fe pairs at 2.63 Å, all at 4.55 Å, all at 5.84 Å and 2/3 at 5.87 Å)", "energy_meV_per_magnetic_atom": -18.2}, {"order": "spins opposed in none of the Fe–Fe pairs at 2.63 Å, half at 4.55 Å, half at 5.84 Å and 1/3 at 5.87 Å", "energy_meV_per_magnetic_atom": -3.7}, {"order": "parallel spins", "energy_meV_per_magnetic_atom": 0}, {"order": "spins opposed in half of the Fe–Fe pairs at 2.63 Å, none at 4.55 Å, all at 5.84 Å and 5/6 at 5.87 Å", "energy_meV_per_magnetic_atom": 92}, {"order": "spins opposed in all of the Fe–Fe pairs at 2.63 Å, all at 4.55 Å, all at 5.84 Å and all at 5.87 Å", "energy_meV_per_magnetic_atom": 161}]}, "structure": {"cell": {"a": 6.601, "b": 3.711, "c": 7.845}, "sites": [["Zr", "4c", 0.0387, 0.25, 0.1695], ["Fe", "4c", 0.1278, 0.25, 0.5583], ["As", "4c", 0.2616, 0.25, 0.8681]], "relaxed_in": "r²SCAN", "starting_structure": "a calculated one from the Materials Project"}, "ground_state": {"method": "r²SCAN", "program": "dft", "energy_above_hull_meV_per_atom": 117}, "notes_on_the_results": {"notes": ["By their coarse meshes of k-points, the list's energies can be several meV off.", "Spins are parallel out to 3.71 Å, and opposed in all of the Fe–Fe pairs at 4.46 Å and in all at 4.63 Å. The spins form (100) layers 1.7 Å apart, two up and two down.", "This is the lowest state found from 13 collinear starts. The list's distances and energies, per Fe, are from rougher runs with fewer k-points, on the structure relaxed from parallel spins. With the two compared states relaxed and with the full k-points, this state lies 29 meV per Fe below parallel spins. The list leaves out further states, from +98 up."]}}